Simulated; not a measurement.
{"step": "CH3NH2* → CH2NH2* + H*", "face": "Al₃Sc(111)", "about": "Part of a network of reactions for the thermal atomic layer deposition of Al3Sc on itself. The slab was cut from the crystal at rev-vdW-DF2's lattice (a = 4.094 Å), and is 7.3 Å thick, with its lowest 50% of atoms held and Al and Sc outermost. In rev-vdW-DF2 it had the lowest surface energy of 9 endings of 5 low-index faces that aren't polar, each in its smallest cell, at chemical potentials midway between those of the film's equilibria with its two neighbouring solids. In rev-vdW-DF2's tests of this slab with Cl, CO and an adatom, a finer k-mesh than the energies' moved an energy of adsorption by up to 0.03 eV (2.3%), a wider cell (where the site was the same) by 0.04 eV (2.8%), and more held layers by 0.11 eV (7.6%), where the percentages are of those energies' mean size.", "method": "Plane-wave PAW DFT in our DFT code. rev-vdW-DF2 made the structures and vibrations, from starts that learned potentials proposed, and r²SCAN+rVV10, optB88-vdW and RPBE are single points on those structures. optB88-vdW is close kin to rev-vdW-DF2, so their agreement shows little, and RPBE has no dispersion, so it binds large fragments too weakly. A star marks what is adsorbed. Each fragment is alone in its cell on a clean face, where a film that grows is crowded and rough. Energies are electronic, with no zero-point energy unless they say so. The slab is Al48Sc16, with its lowest 32 atoms held, in a cell of 1.16 nm² by 25 Å, with a dipole correction. Its k-mesh is 2×2 shifted for structures and 3×3 shifted for energies, which are extrapolated from a Gaussian smearing of 0.2 eV. Each energy had a search for lower electronic states. rev-vdW-DF2's also tested for a magnet, and the other methods have spin only where it found one. Wavenumbers are with the slab held still, so by the reduced mass the stretch of a bond to one of its atoms is too low, by up to about half where that atom is much the lighter. Reactants and products are each at their lowest found, and apart, from runs that aren't among those timed here. Free molecules and solids were relaxed in rev-vdW-DF2 too, in cells and meshes of their own, and each method has one cutoff for them and the slab. Atoms count as bonded within 1.22 times the sum of their covalent radii plus 0.1 Å, and hollows of different stacking aren't told apart.", "search": "The learned potential PET-MAD began 18 scans and 40 guesses with the bonds half made, and refined the lowest, which it also tried at 24 other places. Another learned potential climbed from 32 copies of the lowest tops. DFT tried 4 of the lowest paths, and a lower one may exist. Moves between sites and conformers are taken to be faster than the step. One calculator jumped between all these structures, which is the likely cause of any warning on its trajectory's energy.", "known_errors": ["Against 15 barriers of small molecules on Ru, Rh, Ir and NiAl, derived from measurements (three are those of functionals that match molecular beams, one of them RPBE), the mean absolute error was 0.41 eV (46% of the mean size) in rev-vdW-DF2, 0.50 (55%) in r²SCAN+rVV10, 0.35 (39%) in optB88-vdW and 0.16 (18%) in RPBE. On average rev-vdW-DF2 put the 7 from the gas 0.56 eV (77%) too low, the 5 splittings on the surface 0.29 eV (31%) too low and the 3 recombinations 0.28 eV (22%) too high. In rev-vdW-DF2, 29 differences between them of over 0.2 eV (0.87 on average) were 58% off, and 86% had the right sign. So rev-vdW-DF2 missed our pass mark (0.2 eV and 25%, with differences under 50% off and 85% right in sign). RPBE met it. Trends between faces are barely tested. No measured case had a halogen, a precursor or a large ligand, or was on Mo or a silicide.", "A random 162 steps were searched again on PET-MAD alone, about three times as hard and from another seed. In rev-vdW-DF2 its top was over 0.1 eV lower (about 14% of a typical barrier) in 24, and that much higher in 11. Only 10 of the lower ones were converged saddles that lead to the products, and those were at most 0.5 eV lower.", "As a test of the program alone, VASP made r²SCAN+rVV10 single points on the same structures for 1099 steps of smaller fragments without spin. Its barriers differed from our DFT code's by a mean 0.004 eV (0.6% of their mean size), and by at most 0.03."], "outcome": "The top is a saddle that was converged on DFT's forces, with a negative curvature along its mode. DFT relaxations from its two sides gave the structures before and after it. Those could stop at 0.05 eV/Å, so either may be a shelf and no true minimum.", "top_above_the_reactants_eV": {"rev-vdW-DF2": 1.38, "r²SCAN+rVV10": 1.49, "optB88-vdW": 1.42, "RPBE": 1.58, "range": "0.20 eV, 14% of their mean size (0.11 eV without RPBE)"}, "top_above_the_free_molecule_eV": {"rev-vdW-DF2": 0.22, "r²SCAN+rVV10": 0.26, "optB88-vdW": 0.23, "RPBE": 0.94, "range": "0.72 eV, 175% of their mean size (0.04 eV without RPBE)", "signs": "agree"}, "reaction_energy_eV": {"rev-vdW-DF2": 0.14, "r²SCAN+rVV10": 0.09, "optB88-vdW": 0.14, "RPBE": 0.39, "range": "0.30 eV, 158% of their mean size (0.05 eV without RPBE)", "signs": "agree"}, "rates": {"about": "By transition-state theory, at kT/h over the highest in free energy of the top and the two sides, with no tunnelling, diffusion or count of equivalent paths. Where two fragments meet, a constant is per site, and is to be multiplied by both coverages. The adsorbate's atoms vibrate harmonically on a rigid slab, with imaginary modes and those under 50 cm⁻¹ raised to that, which understates the entropy of what is loosely bound.", "°C": [200, 300, 400], "forward": {"rev-vdW-DF2_zero_point_change_to_the_top_eV": -0.22, "rev-vdW-DF2_prefactor_over_the_top_at_300_°C_per_s": "1.4e+12", "log10_rate_constant_per_s": {"rev-vdW-DF2": [-0.4, 1.9, 3.5], "r²SCAN+rVV10": [-1.5, 0.9, 2.6], "optB88-vdW": [-0.7, 1.6, 3.2], "RPBE": [-2.5, 0.1, 2.0], "range": [2.1, 1.8, 1.5], "range_without_RPBE": [1.1, 1.0, 0.9]}}, "backward": {"rev-vdW-DF2_zero_point_change_to_the_top_eV": -0.05, "rev-vdW-DF2_prefactor_over_the_top_at_300_°C_per_s": "1.5e+13", "log10_rate_constant_per_s": {"rev-vdW-DF2": [0.4, 2.7, 4.3], "r²SCAN+rVV10": [-1.3, 1.3, 3.1], "optB88-vdW": [0.1, 2.4, 4.1], "RPBE": [0.9, 3.1, 4.7], "range": [2.2, 1.8, 1.6], "range_without_RPBE": [1.7, 1.4, 1.2]}}, "from_the_gas": {"about": "Of an ideal gas that is trapped at every collision, and then either leaves or takes this step, on 15 sites a nm².", "collisions_per_site_and_s_at_10_Pa": [14000.0, 13000.0, 12000.0], "log10_chance_per_collision": {"rev-vdW-DF2": [-5.0, -4.7, -4.5], "r²SCAN+rVV10": [-5.4, -5.1, -4.8], "optB88-vdW": [-5.1, -4.8, -4.6], "RPBE": [-12.7, -11.1, -9.9], "range": [7.7, 6.4, 5.4], "range_without_RPBE": [0.4, 0.4, 0.3]}}}, "in_rev-vdW-DF2": {"apart": {"CH3NH2*": "N to 1 Sc", "CH2NH2*": "C to 1 Al and 1 Sc; N to 1 Sc", "H*": "H to 2 Al and 1 Sc"}, "along_the_path": {"before": {"eV_against_the_top_on_the_structures_mesh": -1.39, "parting_C1–H4_Å": 1.1, "bonded": "N to 1 Sc"}, "top": {"eV_against_the_top_on_the_structures_mesh": 0.0, "parting_C1–H4_Å": 1.84, "bonded": "C to 1 Sc; H to 1 Al and 1 Sc; N to 1 Sc"}, "after": {"eV_against_the_top_on_the_structures_mesh": -0.97, "parting_C1–H4_Å": 2.94, "bonded": "C to 1 Al and 1 Sc; H to 1 Sc; H to 2 Al and 1 Sc; N to 1 Al"}}, "at_the_top": {"bonds_to_the_slab_Å": {"C1–Sc(s)": [2.4], "H4–Al(s)": [1.8], "H4–Sc(s)": [1.94], "N5–Sc(s)": [2.37]}, "own_bonds_Å": {"C1–H2": 1.09, "C1–H3": 1.09, "C1–N5": 1.42, "N5–H6": 1.02, "N5–H7": 1.02}, "bader_charge_e": -0.74, "bader_charges_e": {"C1": 0.15, "H2": 0.04, "H3": 0.04, "H4": -0.6, "N5": -1.15, "H6": 0.39, "H7": 0.39}, "work_function_eV": {"clean": 4.43, "with_it": 3.8}, "d_band_centre_of_the_bonded_atoms_when_clean_eV": 1.95, "largest_move_of_a_slab_atom_Å": 0.33, "wavenumbers_cm-1": "286i 84 93 222 273 328 447 478 636 734 926 955 1104 1262 1286 1404 1551 3032 3127 3359 3463", "structure_Å": "C1 0.00 0.00 2.51; H2 -0.99 -0.03 2.96; H3 0.68 0.74 2.93; H4 -0.69 1.07 1.17; N5 0.57 -1.28 2.27; H6 0.03 -2.09 2.55; H7 1.56 -1.38 2.49; Sc(s) 0.21 -0.30 0.14; Al(s) -1.20 2.26 -0.07"}}, "notes": ["No barrier was sought between the gas and its adsorbed state."], "run_times": ["a search for a fragment's poses with the learned potential PET-MAD (71 atoms): 135 s on 16 vCPUs (AMD EPYC).", "a search for a step's saddles with the learned potential PET-MAD (71 atoms): 751 s on 16 vCPUs (Intel Xeon).", "rev-vdW-DF2 search for a saddle and its ends in our DFT code, with the learned potential PET-MAD choosing the steps, 2 runs (71 atoms): 654 to 1,250 s each on 16 vCPUs (AMD EPYC).", "rev-vdW-DF2 relaxation of a slab in our DFT code (64 atoms): 17 s on 16 vCPUs (AMD EPYC).", "rev-vdW-DF2 single point on a slab in our DFT code, with a search for lower electronic states, 3 runs (64 to 71 atoms): 14 to 248 s each on 16 vCPUs (AMD EPYC, Intel Xeon).", "r²SCAN+rVV10 single point on a slab in our DFT code, with a search for lower electronic states, 2 runs (64 to 71 atoms): 59 to 115 s each on 16 vCPUs (AMD EPYC).", "optB88-vdW single point on a slab in our DFT code, with a search for lower electronic states, 2 runs (64 to 71 atoms): 23 to 37 s each on 16 vCPUs (AMD EPYC).", "RPBE single point on a slab in our DFT code, with a search for lower electronic states, 2 runs (64 to 71 atoms): 12 to 34 s each on 16 vCPUs (AMD EPYC).", "searches for saddles and their ends with a learned potential, and not DFT (71 atoms): 27 s on one shared H100.", "rev-vdW-DF2 force constants of an adsorbate by finite differences in our DFT code, 2 runs (71 atoms): 260 to 281 s each on 16 vCPUs (AMD EPYC)."]}